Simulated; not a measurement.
{"formula": "Tl2SrThCl8", "space_group": "Pmmm", "property": "Bader charges", "method": {"name": "r²SCAN+rVV10, with Bader's analysis of the density", "program": "our DFT code", "known_error": "In our tests on over 100 crystals, our DFT code's and VASP's mean charges of an element differed by 0.01 e in the median, and by about 0.3 e at most, in perchlorates, where our DFT code's match a calculation with all the electrons."}, "notes": ["Sites are numbered by element in the order of the structure's list, and are given only where an element's atoms differ by 0.05 e or more.", "A Bader charge is not an oxidation state: in a salt it's usually smaller, and in an alloy it also counts how the atoms share the space.", "Our own script averages the atoms' charges, and gives any maximum of the density on a bond between two like atoms of a non-metal or metalloid to those atoms.", "The values leave out spin–orbit coupling.", "The remaining notes are on the crystal's structure and ground state.", "Without spin–orbit coupling, the gap in r²SCAN+rVV10 of a halide of Tl or Pb is typically about 10% too narrow."], "values": {"mean_charges_e": {"Tl": 0.77, "Sr": 1.66, "Th": 2.65, "Cl": -0.73}, "charges_of_unlike_sites_e": {"Cl1": -0.78, "Cl2": -0.7, "Cl3": -0.72}, "mean_basin_volumes_Å3": {"Tl": 30.1, "Sr": 19.2, "Th": 19.8, "Cl": 30.3}}, "structure": {"cell": {"a": 4.846, "b": 7.508, "c": 9.762}, "sites": [["Tl", "2q", 0, 0, 0.2388], ["Sr", "1f", 0.5, 0.5, 0], ["Th", "1h", 0.5, 0.5, 0.5], ["Cl", "2m", 0, 0.2679, 0], ["Cl", "2n", 0, 0.2909, 0.5], ["Cl", "4v", 0.5, 0.2811, 0.2712]], "relaxed_in": "r²SCAN+rVV10", "starting_structure": "a calculated one from the Alexandria database"}, "ground_state": {"method": "r²SCAN+rVV10", "program": "our DFT code", "energy_above_hull_meV_per_atom": 70, "magnetic_order": "none"}, "notes_on_the_results": {"notes": ["The basins leave out 4% of the cell, where the density is under 0.001 electrons per bohr³.", "The remaining notes are on the crystal's structure and ground state.", "The crystal's relaxation began in space group P2/m with 12 atoms in the primitive cell, and ended within 0.03 Å of the higher symmetry of space group Pmmm."]}, "run_times": {"this_property": ["Our DFT code, r²SCAN+rVV10 single point with Bader charges (12 atoms, 108 k-points): 14 s on 16 vCPUs (Intel Xeon)."]}}